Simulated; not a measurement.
{"formula": "Sr2AgSbO6", "space_group": "P2_1/c", "property": "lattice thermal conductivity", "of": {"temperature_K": 600}, "method": {"name": "the phonons' Boltzmann equation with three-phonon, four-phonon and isotope scattering, and wave-like tunnelling between branches, on forces from r²SCAN", "program": "The DFT code, phono3py 4.13 and FourPhonon 1.3, with our own scripts for the force constants", "known_error": "In our test of r²SCAN near 300 K on 7 crystals with such strongly damped phonons, it was typically a factor of 1.4 from the measured value, and mostly too low."}, "notes": ["The crystal is taken as perfectly ordered, and any mixing of its elements on one kind of site, as in a solid solution, would usually lower the conductivity, and greatly if their masses differ widely.", "The conductivity is a mean over directions, for the perfect lattice as it is at 0 K, whether or not that survives to this temperature.", "The force constants were fitted to the forces in 70 randomly displaced supercells, with Born charges found by perturbation theory with r²SCAN.", "The strongest bonds set the cubic forces' share, which says little of a loosely held atom.", "The carriers' medians are weighted by the heat that each mode carries, and that of the free path needn't be the product of the other two. These medians follow whichever modes still carry the heat, so more scattering can raise them.", "Branches are counted from the lowest at each wavevector.", "The phonons' mesh has 405 wavevectors, and a listed mode's share of the heat is that of all its equivalent wavevectors together. The modes nearest Γ also stand for the longer waves that the mesh misses, so their shares, and those of the lowest frequencies, depend on the mesh. The four-phonon rates are sampled at random, so the lifetime and share of a mode that is scattered mostly that way can be far off.", "Tunnelling between branches is in the conductivity, and is left out of the shares of the heat and of the medians.", "An element's sites are numbered in the order in which the structure lists them.", "Wavevectors q are in the reciprocal axes of the conventional cell.", "The values leave out spin–orbit coupling.", "The remaining notes are on the crystal's structure and ground state.", "In our tests on oxides and fluorides of Cu or Ag that is beyond divalent, the gap in r²SCAN was typically 45 to 65% narrower than HSE06's, which may itself be too wide."], "caution": "Some of these results are doubtful; see the notes after them.", "values": {"conductivity_W_per_m_K": 2.3, "conductivity_by_axis_W_per_m_K": {"a": 2.7, "b": 2.4, "c": 2.0}, "principal_conductivities_W_per_m_K": [1.9, 2.4, 2.7], "isotopically_pure_conductivity_W_per_m_K": 2.3, "conductivity_in_100_nm_grains_W_per_m_K": 2.1, "conductivity_by_axis_within_one_100_nm_grain_W_per_m_K": {"a": 2.5, "b": 2.1, "c": 1.8}, "frequency_below_which_heat_is_carried_in_100_nm_grains_cm-1": {"50%": 65, "90%": 246}, "percent_of_heat_by_the_lowest_three_branches_in_100_nm_grains": 49, "lattice_thermal_diffusivity_mm2_per_s": 0.85, "isochoric_heat_capacity_MJ_per_m3_K": 2.75, "heat_carriers": {"median_free_path_nm": 9.6, "median_speed_km_per_s": 2.7, "median_lifetime_ps": 3.1, "percent_of_heat_capacity_that_carries_half_the_heat": 1.3}, "frequency_below_which_heat_is_carried_cm-1": {"50%": 59, "90%": 220}, "percent_of_heat_by_frequency_cm-1": {"0 to 50": 39, "50 to 100": 36, "100 to 150": 8, "150 to 200": 5, "200 to 250": 3, "250 to 300": 2, "300 to 350": 1, "350 to 400": 1, "over 400": 4}, "percent_of_heat_by_branch": {"1": 27, "2": 18, "3": 7, "4": 13, "5": 7, "6": 4, "7 to 60": 24}, "modes_that_carry_the_most_heat": [{"branch": 4, "at": "q = (1/9, 1/9, −1/5)", "equivalent_wavevectors": 4, "frequency_cm-1": 55, "speed_km_per_s": 5.6, "lifetime_ps": 6.1, "percent_of_heat": 2.5}, {"branch": 1, "at": "q = (1/9, 1/9, −1/5)", "equivalent_wavevectors": 4, "frequency_cm-1": 27, "speed_km_per_s": 2.8, "lifetime_ps": 15, "percent_of_heat": 1.5}, {"branch": 2, "at": "q = (1/9, 1/9, −1/5)", "equivalent_wavevectors": 4, "frequency_cm-1": 32, "speed_km_per_s": 3.2, "lifetime_ps": 11, "percent_of_heat": 1.4}, {"branch": 2, "at": "q = (1/9, 0, −1/5)", "equivalent_wavevectors": 2, "frequency_cm-1": 25, "speed_km_per_s": 3.6, "lifetime_ps": 13, "percent_of_heat": 1.3}, {"branch": 2, "at": "q = (0, 1/9, 1/5)", "equivalent_wavevectors": 4, "frequency_cm-1": 29, "speed_km_per_s": 3.1, "lifetime_ps": 11, "percent_of_heat": 1.3}, {"branch": 4, "at": "q = (0, 1/9, 1/5)", "equivalent_wavevectors": 4, "frequency_cm-1": 49, "speed_km_per_s": 5.5, "lifetime_ps": 3.4, "percent_of_heat": 1.3}, {"branch": 1, "at": "q = (1/9, 0, −1/5)", "equivalent_wavevectors": 2, "frequency_cm-1": 21, "speed_km_per_s": 3.0, "lifetime_ps": 17, "percent_of_heat": 1.2}, {"branch": 1, "at": "q = (1/9, 1/9, 1/5)", "equivalent_wavevectors": 4, "frequency_cm-1": 26, "speed_km_per_s": 3.1, "lifetime_ps": 12, "percent_of_heat": 1.2}], "heat_capacity_weighted_anharmonic_linewidth_percent_of_frequency": 5.4, "cubic_forces_at_classical_thermal_displacements_percent_of_harmonic": 24, "four_phonon_percent_of_heat_carrying_phonons_scattering": 18, "tunnelling_percent_of_conductivity": 24}, "structure": {"cell": {"a": 5.26, "b": 5.475, "c": 10.874, "beta": 115.37}, "sites": [["Ag", "2a", 0, 0, 0], ["Sr", "4e", 0.2836, 0.0154, 0.7586], ["Sb", "2d", 0.5, 0, 0.5], ["O", "4e", 0.2238, 0.0053, 0.3114], ["O", "4e", 0.2971, 0.7414, 0.0672], ["O", "4e", 0.3227, 0.2351, 0.067]], "relaxed_in": "r²SCAN", "starting_structure": "a calculated one from the Alexandria database"}, "ground_state": {"method": "r²SCAN", "program": "dft", "energy_above_hull_meV_per_atom": 46, "magnetic_order": "none"}, "notes_on_the_results": {"notes": ["The direction of the lowest principal value lies 5° from the normal to a and b.", "The conductivity would be 19% higher without four-phonon scattering, and 1% lower in the relaxation-time approximation.", "Our own correction for the longest sound waves, which phono3py's mesh samples poorly, gives 7% of the conductivity.", "The grains' walls are taken to scatter every phonon. The conductivity in grains includes 0.55 W/(m K) of tunnelling, which was calculated again with the walls' scattering added to the modes' widths. The values by axis within one grain include tunnelling.", "Tunnelling isn't calculated again for the mean values without four-phonon scattering and with one isotope of each element, but is held at 0.55 W/(m K).", "By the fitted force constants, the lowest optical mode at Γ is 31 cm⁻¹, moving the atoms mostly along b, with 69% of its kinetic energy on Sr and 31% on O (15% on O3 and 15% on O2); and the lowest mode of the waves that double the cell, at q = (0, 0, 1/2), is 31 cm⁻¹, moving the atoms mostly along b, with 52% of its kinetic energy on Sr, 20% on O, 14% on Sb and 14% on Ag. Under 40 cm⁻¹ the fit can be off by tens of cm⁻¹, and can hide a weak instability. A mode can be low because its atoms are heavy, so these shares needn't show which atom is held most loosely.", "At 600 K its phonons are strongly damped. Heat then also shifts their frequencies, which is left out, and can change the value by a third or more.", "A separate calculation of its harmonic spectrum, by frozen waves, found no imaginary mode at its own wavevectors."]}, "run_times": {"this_property": ["Drawing of randomly displaced supercells: 2 s on 4 vCPUs (Intel Xeon).", "r²SCAN single point, 74 runs: from 17 s (80 atoms, 8 k-points) to 67 s (80 atoms, 2×2×2 k-mesh) on 16 vCPUs (Intel Xeon), summing to 43 min.", "r²SCAN DFPT permittivity and Born charges with their ground state (20 atoms, 60 k-points, further k-points of its own for the field's response): 46 s on 16 vCPUs (Intel Xeon).", "phono3py and FourPhonon, phonon Boltzmann transport with three-phonon scattering and randomly sampled four-phonon processes, after a fit of force constants to given forces (20 atoms, 405 three-phonon q-points): 7.8 min on 16 vCPUs (AMD EPYC).", "Together these used 14 vCPU-hours."]}}